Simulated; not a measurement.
{"formula": "Mg3Ni3PdO8", "space_group": "R-3m", "property": "electric field gradients and quadrupole couplings", "method": {"name": "r²SCAN+U (U = 2.4 eV on Ni)", "program": "our DFT code", "known_error": "In our tests on 74 crystals, none a known magnet or with a U, 83 quadrupole couplings lay typically 10% from the measured ones, but small ones can be far off, and in four salts with nearly degenerate d orbitals Fe's Mössbauer splittings were mostly 1.6 to 3 times too large."}, "notes": ["The gradients are for atoms at rest. Vzz is the tensor's principal value of largest size. A coupling is the size of eQVzz/h, for the isotope's tabulated quadrupole moment Q (Stone, IAEA, INDC(NDS)-0833, 2021). A site's number counts its element's sites in the structure's order.", "The gradient at Ni is less sure than the known error says. In our repeats of gradients over 0.3 × 10²¹ V/m² that passed our other checks, our DFT code's and VASP's sizes differed by over a quarter at 17 of 48 sites of Ni and 12 of 44 of Ir, against 4% of all others.", "The gradients are those of the magnetic state, whose order, uneven filling of the orbitals or slight distortion can give a site a gradient or an asymmetry that the structure's symmetry forbids. Where it makes a site's atoms differ, the largest is given. An NQR line leaves out the hyperfine field of that order, which would split it.", "The remaining notes are on the crystal's structure and ground state.", "In our tests on oxides of divalent Mn or Ni, the gap in r²SCAN with a U was mostly too narrow, by up to 1.8 eV.", "r²SCAN+U can choose the wrong magnetic order, or give one to a crystal that really has none."], "caution": "Some of these results are doubtful; see the notes after them.", "values": {"sites": {"Mg": {"Vzz_1e21_V_per_m2": 0.32, "asymmetry": 0.86, "Vzz_axis": "at right angles to c", "isotope": "25Mg", "quadrupole_coupling_size_MHz": 1.54, "highest_NQR_line_MHz": 0.415}, "Ni": {"Vzz_1e21_V_per_m2": 0.61, "asymmetry": 0.15, "isotope": "61Ni", "quadrupole_coupling_size_MHz": 2.39, "highest_NQR_line_MHz": 1.2}, "Pd": {"Vzz_1e21_V_per_m2": null}, "O1": {"Vzz_1e21_V_per_m2": -0.029, "asymmetry": 0.0, "isotope": "17O", "quadrupole_coupling_size_MHz": 0.018, "highest_NQR_line_MHz": 0.005}, "O2": {"Vzz_1e21_V_per_m2": 8.03, "asymmetry": 0.02, "isotope": "17O", "quadrupole_coupling_size_MHz": 4.97, "highest_NQR_line_MHz": 1.49}}}, "structure": {"cell": {"a": 5.961, "c": 14.516}, "sites": [["Mg", "9d", 0.5, 0, 0.5], ["Ni", "9e", 0.5, 0, 0], ["Pd", "3a", 0, 0, 0], ["O", "6c", 0, 0, 0.2485], ["O", "18h", 0.1581, 0.8419, 0.0791]], "relaxed_in": "r²SCAN+U (U = 2.4 eV on Ni)", "starting_structure": "a calculated one from the Alexandria database"}, "ground_state": {"method": "r²SCAN+U", "program": "our DFT code", "energy_above_hull_meV_per_atom": 10, "magnetic_order": "antiferromagnetic"}, "notes_on_the_results": {"notes": ["In 10²¹ V/m², Vzz comes out as +1.07 (asymmetry 0.00) at Pd. That isn't given as a value, since it's what is left of large parts that cancel, on which our codes have disagreed.", "Where the asymmetry is near 1, Vzz's sign and axis say little."]}, "run_times": {"this_property": ["Our DFT code, r²SCAN+U single point with electric field gradients (30 atoms, 200 k-points, spin-polarised): 48 s on 16 vCPUs (AMD EPYC)."]}}